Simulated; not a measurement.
{"formula": "Hf2Ag3", "space_group": "P4/nmm", "property": "electric field gradients and quadrupole couplings", "method": {"name": "r²SCAN", "program": "dft", "known_error": "In our tests on 74 crystals, none a known magnet or with a U, 83 quadrupole couplings lay typically 10% from the measured ones, but small ones can be far off, and in four salts with nearly degenerate d orbitals Fe's Mössbauer splittings were mostly 1.6 to 3 times too large."}, "notes": ["The gradients are for atoms at rest. Vzz is the tensor's principal value of largest size. A coupling is the size of eQVzz/h, for the isotope's tabulated quadrupole moment Q (Stone, IAEA, INDC(NDS)-0833, 2021). A site's number counts its element's sites in the structure's order.", "Spin–orbit coupling is left out, which can move the gradients at and beside Hf. In our tests it moved some heavy elements' by next to nothing, and Bi's in Bi₂Se₃ by over half.", "The gradients are those of the magnetic state, whose order, uneven filling of the orbitals or slight distortion can give a site a gradient or an asymmetry that the structure's symmetry forbids. Where it makes a site's atoms differ, the largest is given. An NQR line leaves out the hyperfine field of that order, which would split it.", "The remaining notes are on the crystal's structure and ground state.", "r²SCAN can give a metal moments that are too large, or that the real one lacks, and can choose the wrong order."], "caution": "Some of these results are doubtful; see the notes after them.", "structure": {"origin_choice": 2, "cell": {"a": 3.476, "c": 15.537}, "sites": [["Hf", "2c", 0.25, 0.25, 0.059], ["Hf", "2c", 0.25, 0.25, 0.6465], ["Ag", "2c", 0.25, 0.25, 0.2552], ["Ag", "2c", 0.25, 0.25, 0.4543], ["Ag", "2c", 0.25, 0.25, 0.8388]], "relaxed_in": "r²SCAN", "starting_structure": "a guess, made by putting other elements into a structure that a learned potential had relaxed, and scaling its cell"}, "values": {"sites": {"Hf1": {"Vzz_1e21_V_per_m2": 13.3, "asymmetry": 0.0, "Vzz_axis": "along c (towards a neighbouring Ag)", "isotope": "177Hf", "quadrupole_coupling_size_MHz": 1080, "highest_NQR_line_MHz": 231}, "Hf2": {"Vzz_1e21_V_per_m2": 10.3, "asymmetry": 0.0, "Vzz_axis": "along c (towards a neighbouring Ag)", "isotope": "177Hf", "quadrupole_coupling_size_MHz": 836, "highest_NQR_line_MHz": 179}, "Ag1": {"Vzz_1e21_V_per_m2": 0.86, "asymmetry": 0.0}, "Ag2": {"Vzz_1e21_V_per_m2": -0.53, "asymmetry": 0.0}, "Ag3": {"Vzz_1e21_V_per_m2": -4.99, "asymmetry": 0.0}}}, "ground_state": {"method": "r²SCAN", "program": "dft", "energy_above_hull_meV_per_atom": 42, "magnetic_order": "antiferromagnetic", "kind_of_order_is_decided_in_this_method": false}, "notes_on_the_results": {"notes": ["At Ag1, Ag2 and Ag3, a coarser mesh of k-points may change the gradient by up to a quarter, or by 0.04 × 10²¹ V/m² where it is small.", "The remaining notes are on the crystal's structure and ground state.", "The magnetic order is undecided, since the lowest states are too close to rank with confidence."]}, "run_times": {"this_property": ["r²SCAN single point with electric field gradients, 2 runs (20 atoms, spin-polarised): 91 s (242 k-points) and 3.5 min (484 k-points) on 16 vCPUs (Intel Xeon)."]}}